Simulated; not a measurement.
{"formula": "Bi2O2(TeO3)", "space_group": "Aem2", "property": "point defect", "of": {"defect": "Sb on Te's site"}, "method": {"name": "DD-RSH-CAM supercell at one k-point, with the atoms held where r²SCAN+rVV10 left them after a search in PBEsol, and corrected for its size", "program": "VASP 6.6.1, with our DFT code for the band gap and the permittivities, and pydefect 0.10.1 for the correction", "known_error": "Seventeen donors' levels were 0.19 eV from measured ones on average, but the six deeper than 0.1 eV were 0.4 off and the worst 1.7."}, "notes": ["Charges from +1 to −1 were calculated, in a supercell of 96 atoms whose images lie 11.5 Å apart. There, at one mean-value k-point, away from Γ, VASP relaxed eight defect structures with PBEsol, and then, with r²SCAN+rVV10, the best at each charge that the defect held. A relaxation stops, often at its first step in the second functional, once it is predicted to gain under 4 meV more in the first or 8 meV in the second, and that gain is counted. One that runs out of steps may have up to 50 meV left. The size correction (after Kumagai and Oba) uses a static permittivity of 17 to 51 by axis.", "VASP then ran DD-RSH-CAM on four of the defect's structures and on the perfect cell, with the atoms held. Those are the states that were stable in r²SCAN or might become so, and the hybrid hasn't tested any other charge. The valence-band top is the perfect cell's highest level, moved by r²SCAN's step from its k-point to the true top, and the gap of 3.8 eV is DD-RSH-CAM's by our DFT code. These values leave out spin–orbit coupling, which narrows the ground state's gap by 0.07 eV. DD-RSH-CAM's share of exact exchange falls from 100% at short range to 19% at long range, which is the inverse of the crystal's electronic permittivity, and is half way between at 0.4 Å.", "Only the nearest neighbours are listed, so longer bonds may be left out.", "In our tests on nine oxides of Zn, Cd or main-group metals, DD-RSH-CAM's gap was always wider than the measured one, by 0.7 eV on average. So this gap may be too wide, and levels may lie nearer one edge or both than is given.", "The remaining notes are on the crystal's structure and ground state.", "Without spin–orbit coupling, a wide gap in r²SCAN+rVV10 of an oxide of Bi is typically within about 10% of the measured edge of absorption."], "caution": "Some of these results are doubtful; see the notes after them.", "values": {"host_band_gap_eV": 3.78, "stable_charges": [1, -1], "transition_levels": [{"charges": "+1/-1", "above_valence_band_eV": 1.73, "below_conduction_band_eV": 2.05}]}, "structure": {"cell": {"a": 11.542, "b": 16.442, "c": 5.497}, "sites": [["Bi", "4c", 0.1208, 0.25, 0], ["Bi", "4c", 0.3763, 0.25, 0.4822], ["Bi", "8d", 0.1088, 0.085, 0.4682], ["Te", "8d", 0.3685, 0.0797, 0.9602], ["O", "4a", 0, 0, 0.2671], ["O", "4c", 0.2095, 0.25, 0.3492], ["O", "8d", 0.0186, 0.1606, 0.1884], ["O", "8d", 0.2349, 0.0454, 0.1216], ["O", "8d", 0.2965, 0.1593, 0.7682], ["O", "8d", 0.4336, 0.1449, 0.2061]], "relaxed_in": "r²SCAN+rVV10", "starting_structure": "a measured one from the Crystallography Open Database"}, "ground_state": {"method": "r²SCAN+rVV10", "program": "our DFT code", "energy_above_hull_meV_per_atom": 0, "magnetic_order": "none"}, "notes_on_the_results": {"notes": ["As the Fermi level rises through the gap, the defect's charge goes from +1 to −1. (+1/−1) lies 1.73 eV above the valence-band top and 2.05 eV below the conduction-band bottom. It takes more than one electron at once (negative U), and there the charge 0 lies 0.47 eV higher.", "Counting from the valence-band top, the study from r²SCAN+rVV10's energies, in HSE06's gap of 3.1 eV, has (+1/−1) at 1.03 eV. That puts (+1/−1) 2.11 eV below HSE06's conduction-band bottom.", "At a charge of −1, it has 3 O at 1.95 to 1.98 Å, where Te had 3 O at 1.87 Å. At a charge of +1, it has 4 O at 1.87 to 1.97 Å, where Te had 3 O at 1.87 Å, and lies 0.5 Å off the site, and one O atom has moved 1.6 Å off its site.", "At a charge of −1, DD-RSH-CAM leaves a force of 1.7 eV/Å, net of any in the perfect cell, on an atom, so that state might gain up to some tenths of an eV by relaxing."]}, "run_times": {"this_property": ["Our DFT code, r²SCAN DFPT permittivity and Born charges with their ground state (32 atoms, 45 k-points, further k-points of its own for the field's response): 54 s on 16 vCPUs (AMD EPYC).", "Our DFT code, RPA@r²SCAN dielectric matrix at one q-point with its ground state (32 atoms, 3 k-points, 2,176 empty bands, 100 eV screening cutoff): 2.8 min on 16 vCPUs (AMD EPYC).", "Our DFT code, DD-RSH-CAM single point (32 atoms, 24 k-points): 2.2 min on 32 vCPUs (AMD EPYC).", "Our DFT code, DD-RSH-CAM's screened stand-in single point with band energies (32 atoms, 24 k-points, bands at 1 k-point): 2.9 min on 32 vCPUs (AMD EPYC).", "Our DFT code, r²SCAN single point (32 atoms, 24 k-points): 40 s on 4 vCPUs (Intel Xeon 6975P-C).", "Our DFT code, r²SCAN single point (32 atoms, 96 k-points): 19 s on 16 vCPUs (AMD EPYC).", "Our DFT code, r²SCAN single point with band energies, 3 runs (32 atoms): from 35 s (48 k-points, bands at 4 k-points) to 1.9 min (24 k-points, bands at 28 k-points) on 4 vCPUs, summing to 3.4 min.", "Our DFT code, HSE06 single point with band energies (32 atoms, 24 k-points, bands at 1 k-point): 2.4 min on 32 vCPUs (AMD EPYC).", "Our DFT code, r²SCAN DFPT Γ-point phonons, permittivity and Born charges with their ground state (32 atoms, 45 k-points, further k-points of its own for the field's response): 11 s on one H100 GPU.", "Our DFT code, r²SCAN DFPT Γ-point phonons with their ground state (32 atoms, 120 k-points): 6.2 min on 16 vCPUs (AMD EPYC).", "pydefect, finite-size charge corrections, 14 runs: 2 to 4 s each on 4 vCPUs (AMD EPYC), summing to 43 s.", "Its runs, timed or not, include those on the perfect crystal, and the semilocal search for the defect's structures."]}}